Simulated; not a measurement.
{"formula": "C10H20N6NiO8S2", "space_group": "P-1", "property": "effective masses", "method": {"name": "r²SCAN+rVV10 without spin–orbit coupling or phonons, as the bare bands' conductivity masses, averaged over each edge's carriers at 300 K", "program": "The DFT code and BoltzTraP2 26.3.1"}, "notes": ["A carrier's mass is the harmonic mean over directions.", "The distance to the next band is the least at one k-point, among the states within 0.1 eV of the edge.", "Values are capped at 50 mₑ. A heavier mass is only rough, and the interpolation's noise can make it far too light.", "Coordinates of k are in the reciprocal axes of the conventional cell."], "caution": "Some of these results are doubtful; see the notes after them.", "structure": {"cell": {"a": 6.335, "b": 8.218, "c": 8.861, "alpha": 104.66, "beta": 107.13, "gamma": 97.92}, "sites": [["Ni", "1a", 0, 0, 0], ["C", "2i", 0.1293, 0.8864, 0.2964], ["C", "2i", 0.2555, 0.3176, 0.4777], ["C", "2i", 0.294, 0.614, 0.8867], ["C", "2i", 0.3932, 0.5271, 0.0118], ["C", "2i", 0.414, 0.428, 0.4249], ["O", "2i", 0.0425, 0.3013, 0.4144], ["O", "2i", 0.0876, 0.5384, 0.7873], ["O", "2i", 0.3418, 0.2465, 0.5832], ["O", "2i", 0.403, 0.7465, 0.8788], ["N", "2i", 0.0887, 0.1098, 0.7423], ["N", "2i", 0.1839, 0.0418, 0.8722], ["N", "2i", 0.2296, 0.831, 0.4204], ["H", "2i", 0.0324, 0.6056, 0.702], ["H", "2i", 0.1364, 0.7823, 0.4829], ["H", "2i", 0.1894, 0.1524, 0.6788], ["H", "2i", 0.2216, 0.9264, 0.8229], ["H", "2i", 0.2667, 0.4161, 1.0003], ["H", "2i", 0.3352, 0.1272, 0.9522], ["H", "2i", 0.3185, 0.4828, 0.3342], ["H", "2i", 0.3886, 0.8107, 0.4326], ["H", "2i", 0.4376, 0.6197, 0.1356], ["H", "2i", 0.5026, 0.3429, 0.3632], ["S", "2i", 0.279, 0.9581, 0.1834]], "relaxed_in": "r²SCAN+rVV10", "starting_structure": "a measured one from the Crystallography Open Database"}, "values": {"electron_mass_mₑ": 7.6, "electron_masses_by_direction_mₑ": {"along a": 2.7, "at 16° from c": 39, "normal to the ac plane": "over 50"}, "electron_density_of_states_mass_mₑ": 8.9, "effective_density_of_conduction_states_at_300_K_per_cm3": 6.7e+20, "conduction_bottom_at": "zone-boundary point k = (0.5, 0, 0)", "distance_to_the_next_conduction_band_eV": 1.69, "hole_mass_mₑ": 12, "hole_masses_by_direction_mₑ": {"at 7° from [101]": 4.7, "at 21° from a": 48, "at 13° from the normal to the ac plane": "over 50"}, "hole_density_of_states_mass_mₑ": 13, "effective_density_of_valence_states_at_300_K_per_cm3": 1.2e+21, "valence_top_at": "near k = (0.34, 0.23, −0.42)", "distance_to_the_next_valence_band_eV": 0.22}, "ground_state": {"method": "r²SCAN+rVV10", "program": "dft", "energy_above_hull_meV_per_atom": 154, "magnetic_order": "none"}, "notes_on_the_results": {"notes": ["Electrons, whose edge lies at the zone-boundary point k = (0.5, 0, 0): 2.71 mₑ along a, 38.6 at 16° from c and 1700 normal to the ac plane, with a harmonic mean of 7.59. Their density-of-states mass, with all bands and valleys, is 8.90 mₑ. At the edge's own wavevector, the next band lies 1.86 eV higher. Among the states within 0.1 eV of the edge, that vertical distance falls to about 1.69 eV.", "Holes, whose edge lies at a point near k = (0.34, 0.23, −0.42): 4.67 mₑ at 7° from [101], 47.8 at 21° from a and 150 at 13° from the normal to the ac plane, with a harmonic mean of 12.4. Their density-of-states mass, with all bands and valleys, is 13.2 mₑ. At the edge's own wavevector, the next band lies 0.33 eV lower. Among the states within 0.1 eV of the edge, that vertical distance falls to about 0.22 eV.", "HSE06 puts the valence top at zone-boundary point k = (0.5, 0, −0.5), so the holes' masses may differ from these.", "The gap of these bands, 1.85 eV, is well under HSE06's with spin–orbit coupling, 3.72, so their edges may be other states than the real ones, or have other shapes.", "The remaining notes are on the crystal's structure and ground state.", "Its volume ends 6% smaller than in the measured structure from which it began. The calculation leaves out thermal and zero-point expansion.", "In our tests on crystals of molecules, so narrow a gap in r²SCAN+rVV10 was typically 40 to 50% narrower than HSE06's."], "on_the_method": {"known_error": "We have no test on crystals of molecules or on bands as narrow as its electrons' and holes', whose masses depend strongly on the functional, and whose real carriers often hop as small polarons."}}, "run_times": {"this_property": ["r²SCAN+rVV10 single point with band energies, 5 runs (47 atoms, 36 k-points): from 11 s (bands at 1 k-point) to 31 s (bands at 320 k-points) on 16 vCPUs (AMD EPYC), summing to 1.7 min.", "BoltzTraP2, band interpolation and Boltzmann transport (47 atoms, 3 bands, 309 irreducible k-points): 3 s on 4 vCPUs (AMD EPYC).", "Together these used 28 vCPU-minutes."]}}